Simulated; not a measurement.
{"formula": "Mo3Sb7", "space_group": "Im-3m", "property": "relaxed structure and ground state", "method": {"name": "optB88-vdW", "program": "VASP 6.6.1", "in_general": "The crystal is relaxed with density functional theory in VASP, a plane-wave PAW code, using optB88-vdW, a nonlocal van der Waals functional, with spin. DFT starts from a learned potential's guess (PET-MAD or PET-OMat) where that lies near the starting structure, and from the starting structure too where the guess goes far. A few collinear magnetic orders are tried wherever a moment survives, and the relaxation keeps the starting symmetry unless such an order lowers it. All this is at 0 K, for perfectly ordered crystals, without zero-point energy, spin–orbit coupling or a Hubbard U. VASP gives the energies, forces and stresses, and our own optimiser moves the atoms and the cell, with the stress corrected for the finite cutoff."}, "structure": {"cell": {"a": 9.691}, "sites": [["Mo", "12e", 0.3423, 0, 0], ["Sb", "12d", 0.25, 0, 0.5], ["Sb", "16f", 0.161, 0.161, 0.161]], "relaxed_in": "optB88-vdW", "starting_structure": "a calculated one from the Alexandria database", "before_relaxation": {"space_group": "Im-3m", "cell": {"a": 9.648}, "sites": [["Mo", "12e", 0.3409, 0, 0], ["Sb", "12d", 0.25, 0, 0.5], ["Sb", "16f", 0.1603, 0.1603, 0.1603]]}}, "values": {"volume_Å3_per_atom": 22.76, "density_g_per_cm3": 8.32, "formation_energy_eV_per_atom": 0.043, "band_gap_eV": 0.0, "magnetic_order": "none"}, "notes_on_the_results": {"notes": ["Relaxed Mo₃Sb₇: space group Im-3m, 20 atoms in the primitive cell, 22.76 Å³ per atom, 8.32 g/cm³", "Neighbours: Mo has 8 Sb (4 at 2.82 and 4 at 2.86 Å) and 1 Mo at 3.06 Å. Sb1 has 4 Mo at 2.86 Å and 4 Sb at 3.43 Å. Sb2 has 3 Mo at 2.82 Å and 4 Sb (1 at 2.99 and 3 at 3.12 Å).", "Formation energy: 0.043 eV per atom, from bcc Mo (space group Im-3m) and rhombohedral Sb (space group R-3m).", "Magnetism: no moments. No lower state came from starting with parallel or opposed spins.", "Band gap (optB88-vdW): none, so it is a metal. The density of states at the Fermi level, averaged over about 0.1 eV, is 0.98 per eV per atom."]}, "run_times": {"this_calculation": ["The learned potential PET-MAD, first guess at the structure, which DFT may not use (20 atoms): 14 s on 4 vCPUs (AMD EPYC).", "VASP, optB88-vdW single point, 9 runs: from 1.8 min (20 atoms, 4×4×4 k-mesh, light settings) to 32 min (40 atoms, 32 k-points, spin-polarised, light settings) on 32 vCPUs, summing to 95 min.", "The learned potential PET-OMat, finite-difference Hessian to precondition DFT's relaxation (20 atoms): 6 s on 4 vCPUs (Intel Xeon).", "VASP, optB88-vdW relaxation (20 atoms, 4×4×4 k-mesh, 4 steps): 7.3 min on 32 vCPUs (Intel Xeon).", "VASP, optB88-vdW single point with band energies (20 atoms, 5×5×5 k-mesh, bands at 32 k-points): 14 min on 32 vCPUs (AMD EPYC).", "Together these used 62 vCPU-hours."]}}